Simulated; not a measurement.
{"formula": "Ca2Rh3IrP4", "space_group": "P-4m2", "property": "orbital make-up of the electronic states", "method": {"name": "r²SCAN, with Löwdin's projections of the states", "program": "our DFT code", "known_error": "In our tests on 61 crystals, our DFT code and VASP agreed within 0.05 eV on a centre and 1 point on a share nine times in ten, but another choice of orbitals often changes a share by 10 to 60% of itself, and typically moves a centre by 0.1 eV, or by 0.3 for an early metal's d and 0.7 for a metal's p."}, "notes": ["Our DFT code projects the states on free atoms' orbitals, made orthogonal by Löwdin's method, and our own script averages over energy, so counts and shares are approximate.", "A shell's centre is the mean energy of the middle 80% of its filled states, over all its element's atoms, and its marks are the means around their 10% and 90% points. Its count includes its share of the bonds, so a formally empty shell has one too.", "Energies are from the Fermi level, and states are counted down to −12 eV, or −17 for P 3p. A shell may have gaps between its marks, so its centre is a mean and needn't be a level. Weight in a distant band can pull a mark far out, and the centre too.", "Densities of states are of both spins, and are converged to about 5%, except beside narrow peaks and in dips. Those at the Fermi level are averaged over about 0.1 eV, so beside a steep edge they take in its tail.", "The rest of the states lies in shells that aren't named, such as most elements' outer s, or in no orbital, as between the atoms. Most metals' empty p shells aren't projected on, so their neighbours' counts and shares take in part of that weight.", "The empty d shell of Ca is projected on for the shares, and not for the counts.", "The d shell of Ca is wide enough to take in part of the neighbours' states, so its weight at the Fermi level can be too high.", "These states are calculated without spin–orbit coupling, which would split Ir 5d."], "values": {"filled_shells": {"Rh 4d": {"electrons_per_atom": 8.3, "centre_eV": -3.55, "lower_mark_eV": -6.2, "upper_mark_eV": -1.4}, "Ir 5d": {"electrons_per_atom": 8.0, "centre_eV": -3.69, "lower_mark_eV": -6.2, "upper_mark_eV": -1.5}, "P 3p": {"electrons_per_atom": 3.7, "centre_eV": -4.82, "lower_mark_eV": -7.0, "upper_mark_eV": -1.0}}, "states_at_the_fermi_level_per_eV_per_atom": 0.33, "mean_states_per_eV_per_atom_in_ranges_from_the_fermi_level": {"−1.5 to 0 eV": 0.45, "−0.3 to 0 eV": 0.33, "0 to 0.3 eV": 0.44, "0 to 1.5 eV": 0.4}, "shares_at_the_fermi_level_percent": {"P 3p": 33, "Rh 4d": 29, "Ca 3d": 14, "Ir 5d": 14, "the rest": 10}, "states_at_the_fermi_level_per_eV_per_atom_of_its_element": {"Ca 3d": 0.24, "Rh 4d": 0.32, "Ir 5d": 0.48, "P 3p": 0.27}}, "structure": {"cell": {"a": 4.091, "c": 9.576}, "sites": [["Ca", "2g", 0, 0.5, 0.2612], ["Rh", "1a", 0, 0, 0], ["Rh", "2g", 0, 0.5, 0.6167], ["Ir", "1b", 0.5, 0.5, 0], ["P", "1c", 0.5, 0.5, 0.5], ["P", "1d", 0, 0, 0.5], ["P", "2g", 0, 0.5, 0.8632]], "relaxed_in": "r²SCAN", "starting_structure": "a calculated one from the Alexandria database"}, "ground_state": {"method": "r²SCAN", "program": "our DFT code", "energy_above_hull_meV_per_atom": 88, "magnetic_order": "none"}, "notes_on_the_results": {"notes": ["Within 1.5 eV of the Fermi level the density of states, per eV and atom and averaged over about 0.1 eV, is highest (0.68) at +0.40 eV. It stays above half of that from +0.03 to +0.83 eV. Within 1.5 eV of the Fermi level it is lowest (0.23) at +1.40 eV."]}, "run_times": {"this_property": ["Our DFT code, r²SCAN single point with density of states, 2 runs (10 atoms, 324 k-points, 1,792-point k-mesh for the density of states): 22 to 27 s each on 16 vCPUs (AMD EPYC).", "Of these, the runs added for the analysis of the shells (methods run: r²SCAN) used 5.9 vCPU-minutes.", "Of these, the runs added for the analysis of the Fermi level (methods run: r²SCAN) used 7.2 vCPU-minutes.", "A calculation may also rest on runs that weren't added for it."]}}